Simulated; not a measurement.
{"material": "amorphous Si₉₅P₅ oxide", "family": "silicate glasses and oxynitrides", "design": {"base": "Si", "second": "P", "second_percent": 5, "third": null, "third_percent": 0, "fourth": null, "fourth_percent": 0, "nitrogen": 0}, "nominal_atomic_percent": {"O": 66.94, "P": 1.65, "Si": 31.4}, "method": "One cell of this glass, which learned potentials quenched from the melt and DFT then relaxed. One cell's values scatter about the glass's. Springs kept the hot anions from pairing. So fast a quench leaves more disorder than a real glass has, and the composition may really crystallise or unmix. VASP then calculated the cells in r²SCAN+rVV10 at one k-point, without spin. A cell counts as relaxed if no force is over 0.15 eV/Å. A learned potential proposes how the ions follow a strain or a field, and directions in which it slides are pinned. That can leave one cell's modulus a fifth too high. The moduli are Voigt's averages, an upper bound. Neighbours are counted within 1.32 times the cation's usual distance to its three nearest anions, and their means are over the cations. The mean bond length averages each kind of bond's median. The formation energy is from the elements' crystals and molecules, whose runs had their own cutoff and k-meshes, with no correction. The electrons' responses are plain r²SCAN's. The spectrum is of independent electrons on a finer mesh, with the empty bands raised by HSE06's shift. Tauc's line is fitted where α is 30,000 to 200,000 per cm, and no gap is given where it ends well below the cells' lowest transitions. The index is at 633 nm, from ε∞ in a finite field, with that spectrum's dispersion.", "check_against_measurements": {"summary": "Against measurements on dense films and bulk glasses of oxides and oxynitrides, this method's mean error, and its root-mean-square error in a change, were: density 1% low and 5% (45 cases); Young's modulus 18% low and 21% (29 cases); index 1% high and 3% (34 cases); dielectric constant κ 3% low and 37% (76 cases); Tauc gap 13% low and 23% (31 cases, and 1 with no value). Over amorphous materials of all sorts, they were 1% high and 2% for 50 bond lengths, and 1% high and 13% for 53 coordination numbers. No formation energy or thermal conductivity was compared.", "properties": {"density": {"bar": "met", "least_change_taken_as_resolved": "12%"}, "Young's modulus": {"bar": "missed, with an error in a change of 21% (23% among films), against a bar of 11% and 64% for predicting no change", "least_change_taken_as_resolved": "26%"}, "refractive index": {"bar": "missed, with an error in a change of 4.1% among films, against a bar of 3.5% and 19% for predicting no change", "least_change_taken_as_resolved": "7%"}, "dielectric constant κ": {"bar": "missed, with an error in a change of 37% (45% among films), against a bar of 15% and 90% for predicting no change", "least_change_taken_as_resolved": "45%"}, "Tauc gap": {"bar": "missed, with an error in a change of 23%, against a bar of 9% and 39% for predicting no change", "least_change_taken_as_resolved": "26%"}, "mean bond length": {"bar": "missed, with an error in a change of 2.7% among films, against a bar of 2% and 22% for predicting no change", "least_change_taken_as_resolved": "4%"}, "mean coordination number": {"bar": "missed, with an error in a change of 13% (15% among films), against a bar of 10% and 69% for predicting no change", "least_change_taken_as_resolved": "17%"}}}, "atoms_in_the_cell": {"O": 67, "P": 2, "Si": 31}, "density_g_per_cm3": 2.344, "youngs_modulus_gpa": 70.098, "mean_coordination": 4.0, "mean_bond_length_angstrom": 1.622, "formation_energy_ev_per_atom": -2.899, "static_dielectric_constant": 4.002, "refractive_index": 1.487, "tauc_gap_ev": 7.886, "bulk_modulus_gpa": 46.48, "shear_modulus_gpa": 28.07, "electronic_dielectric_constant": 2.187, "hse06_gap_between_levels_at_gamma_ev": 6.743, "failures": [], "structure_from_the_learned_potential": {"cubic_cell_side_angstrom": 11.258, "positions_angstrom": {"O": [[8.004, 0.258, 6.981], [9.486, 1.882, 5.691], [8.702, 1.014, 2.598], [9.07, 6.823, 2.349], [2.108, 0.243, 2.982], [7.404, 1.769, 9.846], [5.032, 7.306, 5.249], [2.969, 9.155, 3.02], [9.727, 5.525, 9.376], [2.984, 2.376, 8.833], [3.484, 9.322, 9.526], [7.545, 7.094, 9.092], [6.103, 5.058, 5.877], [7.335, 6.769, 4.43], [9.236, 5.0, 4.831], [7.221, 4.454, 9.486], [0.104, 3.639, 5.607], [6.521, 8.642, 6.994], [1.264, 10.028, 5.177], [10.828, 10.648, 3.266], [2.949, 4.626, 4.626], [10.23, 7.31, 5.15], [8.178, 5.938, 0.121], [0.661, 2.014, 9.886], [8.423, 6.888, 6.756], [10.263, 7.283, 0.156], [0.424, 8.318, 7.156], [2.603, 10.344, 0.593], [8.722, 9.283, 8.19], [7.31, 3.157, 3.147], [5.247, 5.541, 3.524], [1.096, 4.466, 9.019], [0.933, 8.018, 1.842], [1.425, 5.914, 0.488], [10.334, 3.175, 3.27], [2.707, 6.635, 3.173], [9.856, 0.533, 8.855], [10.982, 1.26, 1.466], [7.981, 8.298, 0.512], [9.141, 3.09, 1.066], [5.544, 9.77, 4.67], [6.718, 1.869, 1.033], [4.938, 1.121, 10.443], [0.482, 5.319, 3.687], [4.647, 10.832, 2.222], [3.358, 7.915, 0.756], [6.264, 0.787, 3.636], [7.951, 2.881, 7.573], [10.207, 3.259, 8.408], [10.991, 5.745, 7.206], [0.623, 3.688, 1.28], [10.503, 10.533, 6.721], [1.839, 10.378, 7.737], [2.618, 3.674, 10.956], [1.563, 6.7, 5.591], [4.026, 9.212, 6.84], [7.035, 9.812, 2.443], [0.437, 1.598, 7.275], [4.234, 0.22, 8.12], [6.981, 10.735, 11.201], [3.207, 4.351, 2.051], [5.472, 2.67, 8.404], [1.274, 8.299, 10.542], [9.362, 10.319, 1.11], [6.749, 2.207, 5.556], [4.768, 2.957, 3.786], [0.649, 1.283, 4.732]], "P": [[5.951, 6.083, 4.845], [8.885, 7.073, 0.925]], "Si": [[3.078, 10.525, 2.15], [1.838, 3.145, 9.655], [10.63, 2.826, 1.72], [10.872, 1.792, 8.667], [5.299, 8.777, 5.937], [4.053, 4.363, 3.461], [2.0, 4.459, 0.957], [4.393, 1.602, 8.962], [5.858, 10.56, 3.278], [10.625, 4.334, 4.336], [7.797, 7.992, 7.758], [3.405, 10.087, 8.065], [7.976, 2.327, 1.935], [9.99, 0.149, 2.12], [2.522, 7.869, 2.196], [6.233, 2.328, 4.051], [6.486, 1.014, 10.945], [1.897, 5.813, 4.309], [0.713, 9.841, 6.699], [9.24, 10.752, 7.718], [0.131, 7.009, 6.283], [11.093, 2.068, 5.85], [10.833, 4.756, 8.474], [0.606, 7.325, 0.413], [2.718, 8.994, 10.915], [8.163, 5.734, 9.746], [8.79, 6.507, 5.216], [7.001, 2.989, 8.839], [0.919, 11.131, 4.034], [7.811, 9.84, 1.019], [8.038, 1.796, 6.404]]}}, "structure_relaxed_by_dft": {"cubic_cell_side_angstrom": 11.24, "positions_angstrom": {"O": [[7.987, 0.267, 6.984], [9.472, 1.88, 5.674], [8.696, 1.005, 2.593], [9.06, 6.798, 2.36], [2.105, 0.246, 2.975], [7.395, 1.751, 9.827], [5.021, 7.278, 5.25], [2.983, 9.148, 3.011], [9.71, 5.527, 9.37], [2.98, 2.373, 8.802], [3.482, 9.309, 9.501], [7.525, 7.08, 9.087], [6.105, 5.034, 5.846], [7.316, 6.763, 4.417], [9.221, 4.991, 4.831], [7.206, 4.441, 9.487], [0.113, 3.636, 5.599], [6.502, 8.629, 6.987], [1.262, 10.002, 5.17], [10.812, 10.614, 3.255], [2.945, 4.621, 4.625], [10.211, 7.311, 5.137], [8.169, 5.916, 0.139], [0.672, 2.01, 9.885], [8.401, 6.88, 6.745], [10.234, 7.283, 0.168], [0.414, 8.308, 7.16], [2.605, 10.337, 0.585], [8.702, 9.268, 8.189], [7.303, 3.154, 3.137], [5.239, 5.54, 3.51], [1.095, 4.462, 9.0], [0.933, 8.014, 1.846], [1.416, 5.914, 0.48], [10.327, 3.167, 3.258], [2.706, 6.629, 3.171], [9.845, 0.524, 8.86], [10.976, 1.249, 1.455], [7.957, 8.266, 0.533], [9.127, 3.074, 1.051], [5.54, 9.742, 4.659], [6.701, 1.844, 1.035], [4.919, 1.118, 10.417], [0.479, 5.32, 3.68], [4.655, 10.825, 2.211], [3.352, 7.905, 0.747], [6.262, 0.787, 3.646], [7.956, 2.887, 7.566], [10.187, 3.252, 8.423], [10.959, 5.735, 7.19], [0.621, 3.685, 1.257], [10.479, 10.521, 6.709], [1.829, 10.374, 7.73], [2.628, 3.676, 10.931], [1.559, 6.699, 5.589], [4.001, 9.188, 6.818], [7.04, 9.802, 2.447], [0.432, 1.6, 7.273], [4.235, 0.216, 8.087], [6.957, 10.699, 11.172], [3.198, 4.354, 2.046], [5.472, 2.662, 8.382], [1.259, 8.303, 10.524], [9.347, 10.3, 1.086], [6.739, 2.216, 5.554], [4.761, 2.954, 3.771], [0.646, 1.274, 4.724]], "P": [[5.943, 6.07, 4.83], [8.868, 7.052, 0.94]], "Si": [[3.085, 10.522, 2.141], [1.843, 3.144, 9.633], [10.618, 2.817, 1.706], [10.858, 1.787, 8.672], [5.281, 8.756, 5.926], [4.044, 4.361, 3.454], [1.997, 4.461, 0.945], [4.385, 1.598, 8.93], [5.858, 10.546, 3.277], [10.609, 4.326, 4.326], [7.778, 7.981, 7.754], [3.395, 10.072, 8.042], [7.964, 2.315, 1.928], [9.982, 0.138, 2.106], [2.525, 7.862, 2.192], [6.227, 2.332, 4.049], [6.465, 0.999, 10.923], [1.893, 5.811, 4.307], [0.707, 9.828, 6.692], [9.222, 10.735, 7.718], [0.124, 7.004, 6.278], [11.079, 2.064, 5.843], [10.811, 4.752, 8.463], [0.595, 7.325, 0.416], [2.711, 8.985, 10.887], [8.146, 5.723, 9.744], [8.773, 6.501, 5.203], [6.999, 2.979, 8.827], [0.918, 11.105, 4.026], [7.797, 9.815, 1.012], [8.029, 1.801, 6.396]]}}, "run_times": ["melt and quench on the learned potential PET-MAD-S 1.6 (with VASP's single points, to correct its pressure), 5 runs (100 atoms): 3,804 to 7,170 s each on 4 vCPUs (AMD EPYC, Intel Xeon).", "r²SCAN+rVV10 relaxation in VASP, 6 runs (99 to 100 atoms): 264 to 518 s each on 16 vCPUs (AMD EPYC, Intel Xeon).", "r²SCAN response to a field in VASP, 4 runs (99 to 100 atoms): 648 to 1,640 s each on 16 vCPUs (AMD EPYC, Intel Xeon).", "r²SCAN response to a field in VASP (again, by damped steps, as the Born charges had missed their sum rule), 3 runs (99 to 100 atoms): 915 to 2,924 s each on 16 vCPUs (AMD EPYC, Intel Xeon).", "r²SCAN+rVV10 force constants in VASP, 4 runs (99 to 100 atoms): 518 to 717 s each on 16 vCPUs (AMD EPYC, Intel Xeon).", "r²SCAN+rVV10 elastic constants in VASP, 6 runs (99 to 100 atoms): 817 to 1,442 s each on 16 vCPUs (AMD EPYC).", "HSE06 levels in VASP, 4 runs (99 to 100 atoms): 117 to 160 s each on 16 vCPUs (AMD EPYC).", "r²SCAN optical spectrum in VASP, 4 runs (99 to 100 atoms): 417 to 1,061 s each on 16 vCPUs (AMD EPYC).", "melt and quench on the learned potential PET-MAD-S 1.6 (99 atoms): 6,777 s on 4 vCPUs (AMD EPYC)."]}